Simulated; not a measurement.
{"molecule": "Ta(vinyl)F4", "what": "The cross section and rate for the ionisation of tetrafluoro(vinyl)tantalum by electrons, with its polarisability, in the gas", "formula": "C2H3F4Ta", "ligands": {"vinyl": "vinyl"}, "about": "Each species is calculated as one molecule in vacuum, in its lowest form found. Molecules are chosen to fill series, and some have never been made.", "series": ["The ions of TaF4X, in the gas"], "method": {"structure": "The lowest form found of the neutral, a singlet, from starts that the learned potential OrbMol-v2 proposed. It was relaxed in ωB97X-D3(BJ), in PySCF.", "cross_section": "The binary-encounter-Bethe (BEB) model of Kim and Rudd (Phys. Rev. A 50, 3954), a formula with no fitted constant, on the binding and kinetic energies of Hartree–Fock orbitals from PySCF 2.15.1. Those are in def2-TZVP. The level with the largest share (100%) of the orbital that ωB97X-D3(BJ)'s ion lacks is moved to ωB97M-V's vertical ionisation energy, as is any that lies above that, and the others keep Hartree–Fock's energies, which are often too deep. The rates depend strongly on those levels, so they're rougher than the peak. It's the total over all the ions that a collision gives, but leaves out excitation followed by autoionisation. Orbitals of like energies are listed together. Atoms beyond Ne have that basis uncontracted, and SBKJC core potentials, after Huo and Kim (Chem. Phys. Lett. 319, 576). Ionisation from those cores is left out.", "on_G₀W₀'s_levels": "The same sum, on ωB97X-D3(BJ)'s orbitals in that basis, with their binding energies from PySCF's G₀W₀ (density-fitted, by analytic continuation), and with no level moved. Each estimates a band of the photoelectron spectrum, without spin–orbit coupling, though beyond about 20 eV a real band often breaks up into satellites. Levels that DFT puts deeper than 40 eV only keep DFT's energies, and are marked so. A level's make-up is Löwdin's, in the free atoms' orbitals.", "dipole_and_polarisability": "ωB97M-V without its VV10 term, in PySCF, with all electrons in x2c-TZVPPall and diffuse functions. The polarisability is the electronic part alone, from the dipole in small static fields."}, "checks_against_measurements": ["On 1 measured peak cross section of a transition metal's compound, BEB on Hartree–Fock's levels is off by 0.30 Å² (2.0%), but that is too few to judge. BEB on G₀W₀'s levels is off by 9.7%.", "The rates, and the cross sections away from the peak, aren't checked.", "On 23 measured first photoelectron bands of transition metals' compounds (mostly closed shells), G₀W₀ is off by a mean of 0.25 eV (2.6%) and at most 0.7 eV, which passes the limit of 5% that was set beforehand. Their deeper levels aren't checked.", "On 16 measured polarisabilities (of hydrides, halides, three metallocenes and OsO4), ωB97M-V is off by a mean of 0.31 Å³ (3.6%), which passes the limit of 6% that was set beforehand, as do its trends. It had no case like this one, so this counts as unchecked."], "vertical_ionisation_energy_eV": {"ωB97M-V": 11.11, "PBE0-D3(BJ)": 11.1, "r²SCAN-D4": 11.04, "B2GP-PLYP-D3(BJ)": 11.17, "CCSD(T)": 11.34}, "Hartree–Fock_orbitals_[binding_eV,kinetic_eV,electrons]": [[11.4, 26.6, 2, "moved to the ionisation energy"], [12.9, 35.7, 2], [16.2, 43.9, 2], [17.2, 66.0, 2], [17.3, 87.0, 4], [17.7, 79.4, 4], [18.3, 61.7, 2], [18.3, 79.2, 4], [19.1, 63.9, 2], [19.2, 79.8, 2], [19.7, 75.8, 4], [20.2, 78.6, 2], [22.0, 34.7, 2], [29.0, 41.2, 2], [42.0, 107.2, 4], [43.1, 104.5, 4], [53.8, 47.8, 6], [92.5, 36.2, 2], [306.6, 435.9, 4], [715.7, 1013.4, 8]], "BEB_cross_section_Å²": {"12 eV": 0.101, "15 eV": 0.587, "20 eV": 1.88, "30 eV": 5.4, "50 eV": 9.05, "70 eV": 10.5, "100 eV": 11.1, "200 eV": 9.87, "500 eV": 6.38, "1000 eV": 4.03}, "its_peak": {"eV": 104, "Å²": 11.1}, "BEB_rate_coefficient_for_Maxwellian_electrons_m³_per_s": {"kT = 2 eV": {"value": 8.6e-17, "with_the_methods'_highest_and_lowest_ionisation_energies": [7.7e-17, 8.8e-17]}, "kT = 3 eV": {"value": 8.9e-16, "with_the_methods'_highest_and_lowest_ionisation_energies": [8.4e-16, 9.1e-16]}, "kT = 5 eV": {"value": 7.6e-15, "with_the_methods'_highest_and_lowest_ionisation_energies": [7.4e-15, 7.7e-15]}, "kT = 10 eV": {"value": 5.2e-14, "with_the_methods'_highest_and_lowest_ionisation_energies": [5.1e-14, 5.2e-14]}}, "on_G₀W₀'s_levels": {"G₀W₀_levels_[binding_eV,kinetic_eV,electrons,make-up]": [[11.3, 29.6, 2, "92% C 2p"], [11.8, 37.7, 2, "52% C 2p, 20% H 1s"], [14.5, 63.2, 2, "53% F 2p, 30% C 2p"], [14.8, 90.1, 4, "98% F 2p"], [15.2, 82.6, 4, "92% F 2p"], [15.6, 61.6, 2, "55% F 2p, 30% C 2p"], [15.8, 80.5, 4, "92% F 2p"], [16.2, 65.0, 2, "66% F 2p"], [16.7, 79.5, 2, "82% F 2p"], [16.9, 41.0, 2, "44% C 2p, 26% F 2p"], [17.1, 69.8, 2, "78% F 2p, 21% Ta 5d"], [17.2, 79.8, 2, "87% F 2p"], [17.6, 79.0, 2, "81% F 2p"], [19.7, 35.3, 2, "32% C 2s, 30% H 1s"], [25.0, 41.9, 2, "66% C 2s"], [36.1, 109.6, 4, "93% F 2s"], [36.9, 105.5, 4, "86% F 2s"], [48.3, 46.8, 6, "94% Ta 5p", "DFT's"], [82.6, 36.6, 2, "97% Ta 5s", "DFT's"], [280.4, 435.4, 4, "99% C 1s", "DFT's"], [674.1, 1012.9, 8, "100% F 1s", "DFT's"]], "BEB_cross_section_Å²": {"12 eV": 0.0886, "15 eV": 0.674, "20 eV": 2.97, "30 eV": 7.19, "50 eV": 11.3, "70 eV": 12.8, "100 eV": 13.3, "200 eV": 11.6, "500 eV": 7.42, "1000 eV": 4.66}, "its_peak": {"eV": 98, "Å²": 13.3}, "BEB_rate_coefficient_for_Maxwellian_electrons_m³_per_s": {"kT = 2 eV": 1.1e-16, "kT = 3 eV": 1.2e-15, "kT = 5 eV": 1.1e-14, "kT = 10 eV": 6.9e-14}, "agreement": "Its first level, at 11.29 eV, is 2% above ωB97M-V's vertical ionisation energy. Its peak is 20% above that on Hartree–Fock's levels, and its rate at kT = 3 eV is 39% above theirs."}, "in_ωB97M-V": {"dipole_moment_D": 2.11, "mean_polarisability_Å³": 9.86}, "atoms_in_ωB97X-D3(BJ)_Å": "Ta 0.000 0.000 0.000; C -2.086 -1.935 1.130; C -1.909 -0.780 0.485; H -3.080 -2.308 1.366; H -1.250 -2.551 1.447; H -2.785 -0.204 0.190; F 0.679 -0.501 -1.659; F 0.789 -1.513 0.800; F 0.772 1.105 1.284; F -0.877 1.473 -0.777", "run_times": ["ωB97X-D3(BJ) relaxations of a neutral species, with its vibrations, and its single points in four functionals and with spin–orbit coupling, and its ions at that structure, its Hartree–Fock orbitals and its dipole in small fields, in PySCF (10 atoms): 742 s on 8 vCPUs (AMD EPYC).", "ωB97X-D3(BJ) single points of a neutral and its cation, with the neutral's Hartree–Fock orbitals and G0W0 levels, in PySCF (10 atoms): 93 s on 8 vCPUs (AMD EPYC)."]}